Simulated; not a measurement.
{"formula": "TiCuAl", "space_group": "Cmcm", "property": "magnetic ordering temperature, exchange couplings and magnons", "method": {"name": "r²SCAN linear response, with a classical Monte Carlo", "program": "The DFT code and UppASD 6.0.2"}, "notes": ["The spins are turned slightly, with all the electrons free to relax, and the energy is mapped on E = −Σ J e·e over pairs of unit vectors, so a positive J favours parallel spins.", "The model leaves out anisotropy, which can hold a collinear order against a small gain.", "The Curie–Weiss temperature is much rougher than an ordering temperature, and can have the wrong sign where couplings compete.", "A coupling's neighbours are the number of such pairs that an atom of its first site has, on average."], "caution": "Some of these results are doubtful; see the notes after them.", "values": {"curie_temperature_K": null, "mean_field_temperature_K": null, "curie_weiss_temperature_K": 34, "model_keeps_the_order": false, "magnon_bandwidth_meV": null, "mean_spins_with_what_they_induce_μB": {"Ti": 0.29}, "chief_couplings": [{"pair": "Ti–Ti", "distance_Å": 2.82, "neighbours": 2, "J_meV": 2.24}, {"pair": "Ti–Ti", "distance_Å": 4.07, "neighbours": 2, "J_meV": -0.26}, {"pair": "Ti–Ti", "distance_Å": 4.07, "neighbours": 2, "J_meV": 0.24}, {"pair": "Ti–Ti", "distance_Å": 4.96, "neighbours": 4, "J_meV": 0.59}, {"pair": "Ti–Ti", "distance_Å": 5.57, "neighbours": 4, "J_meV": 0.82}, {"pair": "Ti–Ti", "distance_Å": 5.76, "neighbours": 4, "J_meV": -0.25}, {"pair": "Ti–Ti", "distance_Å": 6.41, "neighbours": 2, "J_meV": 0.6}, {"pair": "Ti–Ti", "distance_Å": 8.14, "neighbours": 2, "J_meV": -0.46}, {"pair": "Ti–Ti", "distance_Å": 8.14, "neighbours": 2, "J_meV": 0.03}]}, "structure": {"cell": {"a": 4.073, "b": 10.362, "c": 4.071}, "sites": [["Ti", "4c", 0, 0.0944, 0.25], ["Cu", "4c", 0, 0.7542, 0.25], ["Al", "4c", 0, 0.404, 0.25]], "relaxed_in": "r²SCAN", "starting_structure": "a calculated one from the Alexandria database"}, "ground_state": {"method": "r²SCAN", "program": "dft", "energy_above_hull_meV_per_atom": 48, "magnetic_order": "ferromagnetic", "kind_of_order_is_decided_in_this_method": false}, "notes_on_the_results": {"notes": ["No d or f shell in it has a moment of over 0.25 μB, so the model takes the atoms with the largest moments for its spins. Such moments needn't act as rigid spins, so its temperatures may be far off.", "In this calculation it is a metal.", "All of one atom's couplings add up to: Ti +8.69 meV. The model fades them out between 12 and 24 Å, and each sum is of the faded ones, though the chief couplings are given whole.", "Cooled in UppASD, the model ends in a spiral with a period of about 23 Å, 0.79 meV per spin below this order. That gain is 15.4% of the cooled state's energy. In that state the Ti–Ti pairs at 4.96 Å that are parallel in this order have a mean cosine of +0.49, and the Ti–Ti pairs at 9.61 Å that are parallel in this order have a mean cosine of +0.38.", "In a classical Monte Carlo (UppASD) the cooled state orders at 28 K, against 40 K in mean field. Since that state isn't the collinear order that was calculated, neither of its temperatures is given as a value. Couplings from small turns may not hold so far from the calculated order, so they suggest only that turning some spins would lower it. Moments this small change their size as they turn, which the model leaves out, so the temperatures may be wrong by a factor of two or more.", "The response is on a k-mesh of 972 points, with a smearing of 0.1 eV.", "A metal's distant couplings converge slowly. In our test on 142 metals of up to 16 atoms, by the force theorem, a k-mesh 1.5 times as fine, with the couplings faded out by 36 Å, changed the mean-field temperature by a median 1%. It changed those stiffnesses and magnon speeds that we would give as values by a median 3%, and one in ten by over 14%, and it reversed the order's stability against small turns in 9 of the metals.", "The remaining notes are on the crystal's structure and ground state.", "The crystal lies 48 meV per atom above another structure of this formula, one from our own calculations in space group Cmcm too but with its atoms arranged differently.", "The magnetic order is undecided, since the lowest states are too close to rank with confidence. DFT often gives a metal weak moments that the real one lacks, so this one's may not be real."]}, "run_times": {"this_property": ["r²SCAN single point (6 atoms, 160 k-points, spin-polarised, light settings): 11 s on 4 vCPUs (Intel Xeon).", "r²SCAN single point with exchange couplings (6 atoms, 972 k-points, spin-polarised): 6.4 min on 8 vCPUs (Intel Xeon).", "UppASD, classical Heisenberg Monte Carlo temperature scan with the model's ground state (2 spins and 1,342 couplings per cell, supercells of some thousands of spins): 6.0 min on 4 vCPUs (AMD EPYC).", "Together these used 76 vCPU-minutes."]}}